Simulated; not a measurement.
{"formula": "CsLiRhF6", "space_group": "P312", "property": "electric field gradients and quadrupole couplings", "method": {"name": "r²SCAN", "program": "dft", "known_error": "In our tests on 74 crystals, none a known magnet or with a U, 83 quadrupole couplings lay typically 10% from the measured ones, but small ones can be far off, and in four salts with nearly degenerate d orbitals Fe's Mössbauer splittings were mostly 1.6 to 3 times too large."}, "notes": ["The gradients are for atoms at rest. Vzz is the tensor's principal value of largest size. A coupling is the size of eQVzz/h, for the isotope's tabulated quadrupole moment Q (Stone, IAEA, INDC(NDS)-0833, 2021).", "The remaining notes are on the crystal's structure and ground state.", "r²SCAN can choose the wrong magnetic order, or give one to a crystal that really has none."], "caution": "The crystal's structure or ground state is in some doubt; see the notes after the results.", "values": {"sites": {"Cs": {"Vzz_1e21_V_per_m2": -14.7, "asymmetry": 0.04, "isotope": "133Cs", "quadrupole_coupling_size_MHz": 1.22, "highest_NQR_line_MHz": 0.261}, "Li": {"Vzz_1e21_V_per_m2": 0.058, "asymmetry": 0.44, "Vzz_axis": "towards a neighbouring F", "isotope": "7Li", "quadrupole_coupling_size_MHz": 0.057, "highest_NQR_line_MHz": 0.029}, "Rh": {"Vzz_1e21_V_per_m2": -25.6, "asymmetry": 0.14}, "F": {"Vzz_1e21_V_per_m2": 17.3, "asymmetry": 0.13}}}, "structure": {"cell": {"a": 5.243, "c": 6.625}, "sites": [["Cs", "1a", 0, 0, 0], ["Li", "1d", "1/3", "2/3", 0.5], ["Rh", "1f", "2/3", "1/3", 0.5], ["F", "6l", 0.3777, 0.0184, 0.6633]], "relaxed_in": "r²SCAN", "starting_structure": "a calculated one from the Alexandria database"}, "ground_state": {"method": "r²SCAN", "program": "dft", "energy_above_hull_meV_per_atom": 31, "magnetic_order": "ferromagnetic", "kind_of_order_is_decided_in_this_method": false}, "notes_on_the_results": {"notes": ["The gradients are those of the magnetic state, whose order, uneven filling of the orbitals or slight distortion can give a site a gradient or an asymmetry that the structure's symmetry forbids. Where it makes a site's atoms differ, the largest is given. Vzz runs from +15.2 to +17.3 at F. An NQR line leaves out the hyperfine field of that order, which would split it.", "The remaining notes are on the crystal's structure and ground state.", "The magnetic order is undecided, since the lowest states are too close to rank with confidence.", "A distortion to a lower symmetry strains the crystal by up to 1.8% and shifts atoms by up to 0.06 Å, which is averaged out in the structure that is given.", "Without a U, the gap in r²SCAN of a compound with moments on an open d shell can be several times too narrow.", "The ground state leaves out spin–orbit coupling, which is strong on Rh, and can change or remove the moments, and with them the order and any gap."]}, "run_times": {"this_property": ["r²SCAN single point with electric field gradients (9 atoms, 240 k-points, spin-polarised): 27 s on 16 vCPUs (Intel Xeon)."]}}